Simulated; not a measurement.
{"formula": "CdGa4Sb4Se", "space_group": "R3m", "property": "point defect", "of": {"defect": "Se vacancy"}, "method": {"name": "HSE06 supercell at one k-point, with the atoms held where r²SCAN+rVV10 left them after a search in PBEsol, and corrected for its size", "program": "VASP 6.6.1, with our DFT code for the band gap and the permittivities, and pydefect 0.10.1 for the correction", "known_error": "Seven anion vacancies' levels were 0.5 eV from measured ones on average."}, "notes": ["Charges from +2 to −2 were calculated, in a supercell of 70 atoms whose images lie 11.4 Å apart. There, at one mean-value k-point, away from Γ, VASP relaxed 14 defect structures with PBEsol, and then, with r²SCAN+rVV10, the best at each charge that the defect held. A relaxation stops, often at its first step in the second functional, once it is predicted to gain under 4 meV more in the first or 8 meV in the second, and that gain is counted. One that runs out of steps may have up to 50 meV left. The size correction (after Kumagai and Oba) uses a static permittivity of 13.3, from our DFT code's perturbation theory with r²SCAN. That functional gives this crystal a direct gap of only 0.47 eV, so the permittivity is a rough one, from a coarse k-mesh that avoids the points of high symmetry.", "The remaining notes are on the crystal's structure and ground state.", "The ground state's two gaps alone don't show whether spin–orbit coupling has inverted the bands.", "With spin–orbit coupling a gap in r²SCAN+rVV10 is usually too narrow, unless the bands are inverted, so it needn't be nearer the real one than the gap without."], "caution": "The crystal's structure or ground state is in some doubt; see the notes after the results.", "structure": {"cell": {"a": 4.312, "c": 53.007}, "sites": [["Cd", "3a", 0, 0, 0], ["Ga", "3a", 0, 0, 0.1981], ["Ga", "3a", 0, 0, 0.3986], ["Ga", "3a", 0, 0, 0.5979], ["Ga", "3a", 0, 0, 0.7982], ["Sb", "3a", 0, 0, 0.1481], ["Sb", "3a", 0, 0, 0.5479], ["Sb", "3a", 0, 0, 0.7481], ["Sb", "3a", 0, 0, 0.9478], ["Se", "3a", 0, 0, 0.3526]], "relaxed_in": "r²SCAN+rVV10", "starting_structure": "a calculated one, made by putting other elements into a structure from the Materials Project or the Crystallography Open Database and relaxing it with the learned potential PET-OMat"}, "values": {"host_band_gap_eV": 0.8, "stable_charges": [0], "transition_levels": []}, "ground_state": {"method": "r²SCAN+rVV10", "program": "our DFT code", "energy_above_hull_meV_per_atom": 7, "magnetic_order": "none"}, "notes_on_the_results": {"notes": ["VASP then ran HSE06 on three of the defect's structures and on the perfect cell, with the atoms held. Those are the states that were stable in r²SCAN or might become so, and the hybrid hasn't tested any other charge. The valence-band top is the perfect cell's highest level, moved by r²SCAN's step from its k-point to the true top, and the gap of 0.8 eV is HSE06's by our DFT code. These values leave out spin–orbit coupling, which narrows the ground state's gap by 0.21 eV.", "The defect is neutral at every Fermi level, with no level found in the gap. No positive state was found to be stable in the gap. No negative state was found to be stable in the gap (though the crossing (0/−1) lies only 0.12 eV inside the conduction band).", "Counting from the valence-band top, the study from r²SCAN+rVV10's energies, in the same gap, has (0/−1) at 0.64 eV; (−1/−2) at 0.65 eV.", "At a charge of 0, its nearest Ga (at first 2.44 Å away) moves about 0.6 Å inwards, and its 3 nearest Cd (at first 2.69 Å away) move by up to 0.4 Å outwards and 0.7 Å inwards.", "The remaining notes are on the crystal's structure and ground state.", "In r²SCAN+rVV10, a gap as narrow as this crystal's is often half the real one, or less."]}, "run_times": {"this_property": ["Our DFT code, r²SCAN single point, 2 runs (10 atoms): 5 s (49 k-points) and 10 s (169 k-points) on 4 vCPUs (AMD EPYC 9R45).", "Our DFT code, r²SCAN single point with band energies, 2 runs (10 atoms, 100 k-points): 11 s (bands at 20 k-points) and 19 s (bands at 55 k-points) on 4 vCPUs.", "Our DFT code, HSE06 single point with band energies (10 atoms, 64 k-points, bands at 3 k-points): 2.7 min on 16 vCPUs (AMD EPYC).", "Our DFT code, r²SCAN single point with band energies (10 atoms, 100 k-points, bands at 4 k-points): 11 s on 4 vCPUs (AMD EPYC).", "Our DFT code, r²SCAN DFPT permittivity and Born charges with their ground state (10 atoms, 25 k-points): 5.5 min on 4 vCPUs (AMD EPYC).", "Our DFT code, r²SCAN DFPT Γ-point phonons with their ground state (10 atoms, 25 k-points): 6.0 min on 16 vCPUs (AMD EPYC).", "pydefect, finite-size charge corrections, 17 runs: 2 to 4 s each on 4 vCPUs (AMD EPYC), summing to 50 s.", "Its runs, timed or not, include those on the perfect crystal, and the semilocal search for the defect's structures."]}}